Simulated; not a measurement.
{"formula": "TlAuBr3", "space_group": "Cmc2_1", "property": "relaxed structure and formation energy", "method": {"name": "r²SCAN+rVV10", "program": "our DFT code"}, "notes": ["The values with spin–orbit coupling rest on a further run, with no atom moved. All the others leave it out. In our tests on six compounds, our DFT code and VASP differed by 0.01 eV per atom on average in the coupling's effect on the formation energy.", "The hull is built from a list of measured and predicted phases of these elements, in the same method. Most of those were relaxed by a learned potential and then loosely by DFT, which in a few left the potential's cell as it was.", "In our tests the cohesive energies of 22 transition metals missed by 0.4 eV per atom on average, and a compound carries its elements' errors in proportion.", "Without spin–orbit coupling, which lowers free atoms of Tl, Pb, Bi and Po, the cohesive energy is too high.", "The states at the Fermi level are averaged over about 0.1 eV.", "A label such as Br1 counts that element's sites, in the structure's order.", "The formation energy is relative to hcp Tl, fcc Au and solid Br₂."], "caution": "Some of these results are doubtful; see the notes after them.", "structure": {"cell": {"a": 5.257, "b": 16.751, "c": 7.148}, "sites": [["Tl", "4a", 0, 0.1136, 0], ["Au", "4a", 0, 0.376, -0.014], ["Br", "4a", 0, 0.1099, 0.4741], ["Br", "4a", 0, 0.2841, 0.7198], ["Br", "4a", 0, 0.4607, 0.2653]], "relaxed_in": "r²SCAN+rVV10", "before_relaxation": {"source": "a calculated one from the Alexandria database", "space_group": "Cmc2_1", "cell": {"a": 5.361, "b": 18.931, "c": 7.028}, "sites": [["Tl", "4a", 0, 0.1327, 0], ["Au", "4a", 0, 0.3769, 0.0143], ["Br", "4a", 0, 0.118, 0.5058], ["Br", "4a", 0, 0.2916, 0.7472], ["Br", "4a", 0, 0.4528, 0.3008]]}}, "values": {"formation_energy_eV_per_atom": -0.492, "energy_above_hull_meV_per_atom": 28, "cohesive_energy_eV_per_atom": 2.61, "band_gap_eV": 0.0, "states_at_fermi_level_per_eV_per_atom": 0.1, "unenhanced_sommerfeld_coefficient_mJ_per_K2_per_mol_of_atoms": 0.25, "density_g_per_cm3": 6.76, "volume_Å3_per_atom": 31.47, "magnetic_order": "none", "formation_energy_with_spin_orbit_eV_per_atom": -0.449, "band_gap_with_spin_orbit_eV": 0.0, "states_at_fermi_level_with_spin_orbit_per_eV_per_atom": 0.11, "dimensions_of_bonding": 3, "is_polar": true, "nearest_neighbours_Å": {"Au–Br": 2.45, "Tl–Br": 3.36}, "neighbours": {"Tl": "8 Br at 3.36 to 3.76 Å [2 more Br at 4.13 Å]", "Au": "5 Br (2 at 2.45, 2 at 2.64 and 1 at 3.16 Å)", "Br1": "2 Au at 2.64 Å (169° apart) and 3 Tl (1 at 3.39, 1 at 3.75 and 1 at 3.76 Å)", "Br2": "1 Au at 2.45 Å and 3 Tl (1 at 3.49 and 2 at 3.51 Å)", "Br3": "2 Au at 2.45 and 3.16 Å and 2 Tl at 3.36 Å"}, "lowest_mixture_of_other_formulas": [{"formula": "Tl3Au3Br8", "space_group": "C2/c", "share_of_atoms": 0.7, "formation_energy_eV_per_atom": -0.526, "structure_is_by_analogy": true}, {"formula": "TlAuBr4", "space_group": "C2/c", "share_of_atoms": 0.3, "formation_energy_eV_per_atom": -0.481, "structure_is_by_analogy": true}], "energy_above_that_mixture_meV_per_atom": 21}, "notes_on_the_results": {"notes": ["DFT reaches this structure both by itself and after a learned potential has taken the relaxation's first steps. No distortion of lower symmetry was looked for, except any that an order of spins or orbitals brings, so the crystal may be unstable against one.", "In a separate calculation of its elastic constants at 0 K, a strain lowered the structure's energy, so it came out mechanically unstable. These values are for it undistorted.", "Through its 8 Br, Tl shares edges with 4 Tl and 6 Au, and corners with 6 Tl and 1 Au. Through its 5 Br, Au shares edges with 6 Tl, and corners with 1 Tl and 4 Au (Au–Br–Au 155 to 169°).", "The crystal's strongest bonds, judged by their lengths, formed layers before its relaxation, and now form a three-dimensional network. A bond that joins them, Tl–Br, has shortened from 4.75 to 3.75 Å.", "The crystal lies 28 meV per atom above another structure of this formula, one built by analogy with a form of KAuI₃, in space group P2_1/c. That structure has a formation energy of −0.519 eV per atom and 30.9 Å³ per atom, and is listed with 20 atoms in its primitive cell. On its own mesh of k-points, that structure's gap is 0.5 eV in r²SCAN+rVV10 (a full calculation, which looks between those k-points, may find it up to 1 eV narrower, or closed).", "No lower state came from starting with parallel or opposed spins.", "In our runs, under 1% of the halogen-rich crystals that began from a measured structure were metals without moments. So the real crystal may distort, split its valences or take moments, and have a gap, though HSE06 seldom opened one in such a metal's own structure."], "on_the_method": {"known_error": "On compounds with a large volume per atom in our tests, it missed measured formation enthalpies by 0.06 eV per atom and volumes by 1.7% on average. Its competing phases and elements may have used any of our builds. Put on one zero, their energies agreed within 0.13 meV per atom in nine of ten, but about one magnetic run in fifty ended in another state."}}, "run_times": {"relaxation_and_ground_state": ["The learned potential PET-MAD, first guess at the structure, which DFT may not use (10 atoms): 14 s on 4 vCPUs (Intel Xeon).", "Our DFT code, r²SCAN+rVV10 single point, 5 runs (10 atoms): from 16 s (72 k-points, light settings) to 29 s (72 k-points, spin-polarised, light settings) on 4 vCPUs (Intel Xeon), summing to 2.0 min.", "Our DFT code, r²SCAN+rVV10 single point, 5 runs (spin-polarised, light settings): from 7 s to 26 s (both of those: 20 atoms, 36 k-points) on 16 vCPUs, summing to 83 s.", "Our DFT code, r²SCAN+rVV10 relaxation, 4 runs (10 atoms): from 15 s (48 k-points, 7 steps) to 41 s (144 k-points, 9 steps) on 16 vCPUs, summing to 86 s.", "Our DFT code, r²SCAN+rVV10 single point with band energies (10 atoms, 144 k-points, bands at 152 k-points): 26 s on 16 vCPUs (Intel Xeon).", "Our DFT code, r²SCAN+rVV10 single point with density of states (10 atoms, 72 k-points, 576-point k-mesh for the density of states): 22 s on 16 vCPUs (Intel Xeon).", "Our DFT code, r²SCAN+rVV10+SOC single point with density of states (10 atoms, 72 k-points, 576-point k-mesh for the density of states): 48 s on 16 vCPUs (Intel Xeon).", "Together these used 80 vCPU-minutes."]}}